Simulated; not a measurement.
{"formula": "Sc4MgZn", "space_group": "P4/mmm", "property": "orbital make-up of the electronic states", "method": {"name": "r²SCAN, with Löwdin's projections of the states", "program": "our DFT code", "known_error": "In our tests on 61 crystals, our DFT code and VASP agreed within 0.05 eV on a centre and 1 point on a share nine times in ten, but another choice of orbitals often changes a share by 10 to 60% of itself, and typically moves a centre by 0.1 eV, or by 0.3 for an early metal's d and 0.7 for a metal's p."}, "notes": ["Our DFT code projects the states on free atoms' orbitals, made orthogonal by Löwdin's method, and our own script averages over energy, so counts and shares are approximate.", "A shell's centre is the mean energy of the middle 80% of its filled states, over all its element's atoms, and its marks are the means around their 10% and 90% points. Its count includes its share of the bonds, so a formally empty shell has one too.", "In our tests against measurement (in arXiv:1505.05245 and arXiv:2007.11150), r²SCAN put the d states of Zn and Cd 1.6 to 3.2 eV too high.", "Energies are from the Fermi level, and states are counted down to −17 eV. A shell may have gaps between its marks, so its centre is a mean and needn't be a level. Weight in a distant band can pull a mark far out, and the centre too.", "Densities of states are of both spins, and are converged to about 5%, except beside narrow peaks and in dips. Those at the Fermi level are averaged over about 0.1 eV, so beside a steep edge they take in its tail.", "The rest of the states lies in shells that aren't named, such as most elements' outer s, or in no orbital, as between the atoms. Most metals' empty p shells aren't projected on, so their neighbours' counts and shares take in part of that weight.", "The d shell of Sc is wide enough to take in part of the neighbours' states, so its weight in the filled states and at the Fermi level can be too high.", "The remaining notes are on the crystal's structure and ground state.", "r²SCAN can give a metal moments that are too large, or that the real one lacks, and can choose the wrong order."], "caution": "The crystal's structure or ground state is in some doubt; see the notes after the results.", "structure": {"cell": {"a": 3.308, "c": 12.307}, "sites": [["Sc", "2g", 0, 0, 0.3614], ["Sc", "2h", 0.5, 0.5, 0.1794], ["Mg", "1a", 0, 0, 0], ["Zn", "1d", 0.5, 0.5, 0.5]], "relaxed_in": "r²SCAN", "starting_structure": "a calculated one from the Alexandria database"}, "values": {"filled_shells": {"Sc 3d": {"electrons_per_atom": 2.0, "centre_eV": -0.99, "lower_mark_eV": -2.8, "upper_mark_eV": -0.2}, "Zn 3d": {"electrons_per_atom": 9.9, "centre_eV": -7.2, "lower_mark_eV": -7.3, "upper_mark_eV": -7.1}}, "states_at_the_fermi_level_per_eV_per_atom": 0.7, "mean_states_per_eV_per_atom_in_ranges_from_the_fermi_level": {"−1.5 to 0 eV": 0.93, "−0.3 to 0 eV": 0.76, "0 to 0.3 eV": 0.74, "0 to 1.5 eV": 1.02}, "shares_at_the_fermi_level_percent": {"Sc 3d": 74, "the rest": 26}, "states_at_the_fermi_level_per_eV_per_atom_of_its_element": {"Sc 3d": 0.77, "Zn 3d": 0.011}}, "ground_state": {"method": "r²SCAN", "program": "our DFT code", "energy_above_hull_meV_per_atom": 26, "magnetic_order": "antiferromagnetic", "kind_of_order_is_decided_in_this_method": false}, "notes_on_the_results": {"notes": ["Within 1.5 eV of the Fermi level the density of states, per eV and atom and averaged over about 0.1 eV, is highest (1.45) at −0.50 eV. It stays above half of that from −1.23 to −0.12 eV. Within 1.5 eV of the Fermi level it is lowest (0.64) at the lower end of that range.", "The remaining notes are on the crystal's structure and ground state.", "The magnetic order is undecided, since the lowest states are too close to rank with confidence."]}, "run_times": {"this_property": ["Our DFT code, r²SCAN single point with density of states (12 atoms, 363 k-points, 1,200-point k-mesh for the density of states, spin-polarised): 35 s on 16 vCPUs (AMD EPYC)."]}}